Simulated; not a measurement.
{"formula": "Ba2B6O9(OH)4", "space_group": "P2_1", "property": "an insulator's gap by GW with its levels iterated, and r²SCAN's screening held", "method": {"name": "evGW₀, starting from the crystal as relaxed in r²SCAN", "program": "VASP 6.6.1; our DFT code", "as_run": ["evGW₀, by VASP on top of our DFT code's G₀W₀, on the structure that r²SCAN relaxed in our DFT code, without spin–orbit coupling or phonons. The levels in G are iterated, while the orbitals and the screening stay r²SCAN's."], "by_quantity": ["band gap, least direct gap: evGW₀"], "in_general": "The quasiparticle levels are put back into the Green's function until they reproduce themselves, while the orbitals and the screening stay r²SCAN's. That suits s and p semiconductors, and fails where r²SCAN's bands are poor. Spin–orbit coupling and phonons are left out. On nine simple solids it missed measured gaps, with phonons' effect removed, by 0.1 eV on average and 0.4 at worst. Our DFT code calculates the first step and VASP the further cycles. Our own scripts extrapolate the first step in plane waves and k-points, add the cycles' change, and interpolate onto denser bands."}, "notes": ["evGW₀, by VASP on top of our DFT code's G₀W₀, on the structure that r²SCAN relaxed in our DFT code, without spin–orbit coupling or phonons. The levels in G are iterated, while the orbitals and the screening stay r²SCAN's."], "values": {"band_gap_by_evGW₀_in_eV": 9.04, "least_direct_gap_by_evGW₀_in_eV": 9.04}, "structure": {"cell": {"a": 6.837, "b": 8.721, "c": 8.474, "beta": 100.68}, "sites": [["Ba", "2a", 0.1952, 0, 0.2822], ["Ba", "2a", 0.2458, 0.1397, 0.7638], ["H", "2a", 0.184, 0.8017, 0.6051], ["H", "2a", 0.3228, 0.5477, 0.7381], ["H", "2a", 0.3789, 0.8387, 0.0062], ["H", "2a", 0.4416, 0.2692, 0.2095], ["B", "2a", 0.0721, 0.3544, 0.0574], ["B", "2a", 0.0955, 0.3638, 0.3667], ["B", "2a", 0.1403, 0.6344, 0.0527], ["B", "2a", 0.355, 0.5699, 0.4089], ["B", "2a", 0.367, 0.463, 0.9636], ["B", "2a", 0.4577, 0.2935, 0.4526], ["O", "2a", 0.0083, 0.5158, 0.0344], ["O", "2a", 0.0375, 0.2944, 0.2075], ["O", "2a", 0.063, 0.7747, 0.0794], ["O", "2a", 0.0823, 0.8736, 0.5573], ["O", "2a", 0.162, 0.5273, 0.3614], ["O", "2a", 0.2507, 0.2705, 0.4657], ["O", "2a", 0.2669, 0.465, 0.7924], ["O", "2a", 0.2802, 0.337, 0.039], ["O", "2a", 0.3351, 0.6137, 0.0411], ["O", "2a", 0.4087, 0.7232, 0.4078], ["O", "2a", 0.4171, 0.9459, 0.0173], ["O", "2a", 0.4879, 0.721, 0.6908], ["O", "2a", 0.4973, 0.962, 0.5481]], "relaxed_in": "r²SCAN", "starting_structure": "a measured one from the Crystallography Open Database"}, "notes_on_the_results": {"notes": ["Band gap by evGW₀: 9.04 eV, direct, at Γ. Other k-points, in another valley or along a flat band, lie so near an edge in energy that whether the gap is direct is too close to tell. Taken at face value, the valence band is 0.02 eV lower at the zone-boundary point k = (0, 0, 0.5) than at Γ. Here k is in the reciprocal axes of the conventional cell.", "Between the two edge states r²SCAN gives a gap of 6.06 eV, one step of GW from it gives 8.69 and evGW₀ gives 9.04.", "One step keeps only the share Z of the correction, 0.81 at the top and 0.87 at the bottom, and iterating the levels restores part of the rest.", "Convergence: the first step is our DFT code's, extrapolated in its k-mesh and basis, with a remainder that is fitted to higher cutoffs in small cells. What the cycles add to it is VASP's, on 4 k-points with the screening cut off at 100 eV. The numerical error is about ±0.12 eV, its largest part from the first step's extrapolations."], "on_the_method": {"caveats": ["The numerical error is about ±0.12 eV, its largest part from the first step's extrapolations."], "uncertainty_of_the_calculation": {"band gap": "0.12 eV"}}}, "run_times": {"this_calculation": ["Our DFT code, G₀W₀@r²SCAN quasiparticle energies with their ground state, 2 runs (50 atoms): 52 s (2 k-points, 2,510 bands, 165 eV screening cutoff) and 2.0 min (8 k-points, 1,247 bands, 100 eV screening cutoff) on 16 vCPUs.", "Our DFT code, G₀W₀@r²SCAN quasiparticle energies with their ground state, 2 runs (50 atoms): 2.1 min (16 k-points, 1,247 bands, 100 eV screening cutoff) and 3.1 min (2 k-points, 4,847 bands, 260 eV screening cutoff) on 60 vCPUs.", "Our DFT code, G₀W₀@r²SCAN quasiparticle energies with their ground state, 2 runs (50 atoms, 2 k-points): 1.7 min (1,247 bands, 100 eV screening cutoff) and 4.0 min (1,333 bands, 105 eV screening cutoff) on 4 vCPUs (Intel Xeon).", "Our DFT code, r²SCAN single point with band energies, 2 runs (50 atoms, 24 k-points): 17 s (bands at 4 k-points) and 19 s (bands at 1 k-point) on 16 vCPUs."]}}